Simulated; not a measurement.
{"formula": "ScPd5Sn", "space_group": "P4/mmm", "property": "Mössbauer parameters", "of": {"nucleus": "119Sn"}, "method": {"name": "r²SCAN", "program": "dft", "known_error": "In our tests its isomer shifts missed 27 measured ones by 0.12 mm/s on average, and its splittings were typically a quarter off, and too large for tin(II)."}, "notes": ["The parameters are for atoms at rest. Velocities are for the γ ray of 23.87 keV. The splitting has the sign of eQVzz, for the excited level's tabulated quadrupole moment Q of −132 mb (Stone, IAEA, INDC(NDS)-0833, 2021).", "The isomer shift is against CaSnO₃ or SnO₂, from the density at the nucleus by a straight line that is fitted to the measured shifts of 27 sites. How well it ranks similar crystals hasn't been tested.", "Spin–orbit coupling is left out, which can move the gradients at and beside Sn. In our tests it moved some heavy elements' by next to nothing, and Bi's in Bi₂Se₃ by over half."], "structure": {"cell": {"a": 4.021, "c": 7.408}, "sites": [["Sc", "1a", 0, 0, 0], ["Pd", "1c", 0.5, 0.5, 0], ["Pd", "4i", 0, 0.5, 0.2642], ["Sn", "1d", 0.5, 0.5, 0.5]], "relaxed_in": "r²SCAN", "starting_structure": "a calculated one from the Alexandria database"}, "values": {"sites": {"Sn": {"isomer_shift_mm_per_s": 1.66, "quadrupole_splitting_mm_per_s": 0.43, "Vzz_1e21_V_per_m2": -5.25, "asymmetry": 0, "Vzz_axis": "along c"}}}, "ground_state": {"method": "r²SCAN", "program": "dft", "energy_above_hull_meV_per_atom": 11, "magnetic_order": "none"}, "notes_on_the_results": {"notes": ["By Löwdin's projections, Sn's valence shell holds 1.37 s and 2.71 p electrons, of which the p orbital along the axis of Vzz holds 0.94 electrons, and the two across it 0.88 each on average. These counts move charge from anions to cations, so they compare only between sites with like neighbours, and to about 0.03 electron. In our tests an imbalance of under 0.2 electron followed the gradient poorly. In a few test crystals an s electron was worth about +3.6 mm/s of shift, and a p electron −0.4."]}, "run_times": {"this_property": ["r²SCAN single point with electric field gradients (7 atoms, 3,200 k-points): 15 s on 16 vCPUs (AMD EPYC).", "r²SCAN single point with electric field gradients (7 atoms, 1,452 k-points): 23 s on 4 vCPUs (AMD EPYC).", "r²SCAN single point (7 atoms, 720 k-points): 23 s on 4 vCPUs (AMD EPYC).", "Together these used 7.1 vCPU-minutes."]}}